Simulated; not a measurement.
{"series": "Added Cl atoms in amorphous In–Ga–Zn oxide (In:Ga:Zn = 5:1:6)", "what_changes": "the site", "about": "These values are gathered from the members' own records, and the series may have further members that aren't given here. A pair of members is compared in the methods that have both. The methods disagree on it if two put it in opposite orders, each by more than any stated margin, and it's otherwise too close to tell if one is within that margin. Signs are counted likewise. A percentage is null where the mean size is within the margin. Agreement between methods doesn't show that they're right.", "quantities": [{"quantity": "the formation energy at charge −1, in eV", "methods_and_checks": ["Plane-wave PAW DFT in our DFT code, in periodic amorphous cells of about 72 metal atoms that a learned potential quenched and r²SCAN relaxed. r²SCAN found the structures, and the hybrids are single points there. DD-PBE0 has 1/ε∞ of exact exchange, and HISS is a double range-separated hybrid. Each site is an O that was chosen at random, apart from its cell's others. \"HSE06, relaxed\" is no single point, but has each structure converged again in HSE06. At each charge DFT relaxed starting structures about the site. Where a first round of those gave a form of the wanted sort, with an even number of electrons, a learned potential proposed more. The lowest form of that sort was taken, which needn't be the lowest in the cell. Where hops were searched, it then settled, step by step, into any lower minimum that it reaches with its charge kept, either over less than 0.2 eV or, if that minimum is no hop away, by a way no higher than its lowest hop. The film wasn't annealed about it. Only the ion Cl⁻ was searched, between the film's atoms or in the place of an O that it pushes out. The first starts lay within about 3.5 Å of the chosen O, and were followed wherever they relaxed to. A formation energy has the Fermi level at the same method's conduction edge, counts Cl from ½Cl₂ at rest, and has Kumagai and Oba's correction for a charge's images. A site that has no such form, as one that traps nothing, has no value. At 30 sites of ten such defects in three compositions, r²SCAN's search was repeated with up to twice the starts and other random shakes. Of their 55 forms, 51 kept their energy within 0.05 eV. The other four differed by 0.3 to 0.5 eV (20 to 35% of r²SCAN's mean gap), two each way, so a search can miss a lower form. In cells four times as large, relaxed again in r²SCAN at the lower cutoff and with no new search, 55 formation energies moved by 0.13 eV, and 39 levels by 0.12 (root mean squares; both about 9% of that gap). Those of charged added O, of two holes and of two trapped electrons moved by up to 0.5. At the same structures, 16 r²SCAN levels differed in VASP by 0.04 eV, and 47 formation energies by 0.08 (root mean squares; 3 and 6% of that gap). No energy or level of this defect in an amorphous film was compared with a measurement, so those and their trends with composition are unchecked. In crystals, the enthalpies of making ZnCl₂, GaCl₃ and InCl₃ from their metals' oxides and Cl₂, with O₂ given off, were compared with measured ones, at 298 K and with r²SCAN's harmonic modes. HSE06's were 0.06 eV off for each Cl (a root mean square; 25% of these small enthalpies), within our bar of 0.2 eV, r²SCAN's 28%, DD-PBE0's 24% and HISS's 9%. HSE06's changes between metals were off by 12% of the measured changes, within our bar of 50%. None has dispersion, which would lower these open crystals, so errors may cancel there. HSE06's gap of amorphous InGaZnO₄ is 21% under measured ones, and DD-PBE0's and HISS's are 8 to 9% over."], "members": [{"member": "cell 1, site 137", "note": "Its own metals are In2Zn2. A form of it settled lower while its hops were searched.", "r²SCAN": -0.15, "HSE06": -0.06, "DD-PBE0": -0.41, "HISS": -0.65, "HSE06, relaxed": -0.09}, {"member": "cell 2, site 145", "note": "Its own metals are InGaZn2. A form of it settled lower while its hops were searched.", "r²SCAN": -1.09, "HSE06": -0.86, "DD-PBE0": -1.2, "HISS": -1.33, "HSE06, relaxed": -0.89}, {"member": "cell 3, site 73", "note": "Its own metals are Zn3. A form of it settled lower while its hops were searched.", "r²SCAN": -1.08, "HSE06": -0.76, "DD-PBE0": -1.12, "HISS": -1.21, "HSE06, relaxed": -0.79}, {"member": "cell 4, site 151", "note": "Its own metals are In2GaZn2.", "r²SCAN": -0.66, "HSE06": -0.59, "DD-PBE0": -0.95, "HISS": -1.21, "HSE06, relaxed": -0.62}, {"member": "cell 5, site 76", "note": "Its own metals are InZn3.", "r²SCAN": -0.59, "HSE06": -0.59, "DD-PBE0": -0.95, "HISS": -1.36, "HSE06, relaxed": -0.61}, {"member": "cell 6, site 130", "note": "Its own metals are Zn3.", "r²SCAN": -0.4, "HSE06": -0.25, "DD-PBE0": -0.6, "HISS": -0.76, "HSE06, relaxed": -0.28}, {"member": "cell 7, site 121", "note": "Its own metals are InZn2.", "r²SCAN": -0.8, "HSE06": -0.66, "DD-PBE0": -1.02, "HISS": -1.23, "HSE06, relaxed": -0.69}], "agreement": {"margin": 0.05, "all methods": {"on_each_member's_sign": {"agree": 7, "disagree": 0}, "on_each_pair's_order": {"agree": 13, "disagree": 3, "too_close_to_tell": 5}}, "HSE06 against r²SCAN": {"on_each_member's_sign": {"agree": 7, "disagree": 0}, "on_each_pair's_order": {"agree": 19, "disagree": 0, "too_close_to_tell": 2}, "mean_difference": 0.143, "mean_absolute_difference_as_percent_of_the_mean_size": 21.0, "mean_absolute_difference_in_changes_between_members_as_percent_of_their_mean_size": 30.5}, "DD-PBE0 against r²SCAN": {"on_each_member's_sign": {"agree": 7, "disagree": 0}, "on_each_pair's_order": {"agree": 19, "disagree": 0, "too_close_to_tell": 2}, "mean_difference": -0.211, "mean_absolute_difference_as_percent_of_the_mean_size": 31.0, "mean_absolute_difference_in_changes_between_members_as_percent_of_their_mean_size": 31.4}, "HISS against r²SCAN": {"on_each_member's_sign": {"agree": 7, "disagree": 0}, "on_each_pair's_order": {"agree": 13, "disagree": 3, "too_close_to_tell": 5}, "mean_difference": -0.426, "mean_absolute_difference_as_percent_of_the_mean_size": 62.5, "mean_absolute_difference_in_changes_between_members_as_percent_of_their_mean_size": 61.0}, "HSE06, relaxed against r²SCAN": {"on_each_member's_sign": {"agree": 7, "disagree": 0}, "on_each_pair's_order": {"agree": 19, "disagree": 0, "too_close_to_tell": 2}, "mean_difference": 0.114, "mean_absolute_difference_as_percent_of_the_mean_size": 17.6, "mean_absolute_difference_in_changes_between_members_as_percent_of_their_mean_size": 29.8}}}, {"quantity": "the barrier of the lowest hop found at charge −1 (Cl moves to another place), in eV", "methods_and_checks": ["Plane-wave PAW DFT in our DFT code, in periodic amorphous cells of about 72 metal atoms that a learned potential quenched and r²SCAN relaxed. r²SCAN found the structures, and the hybrids are single points there. DD-PBE0 has 1/ε∞ of exact exchange, and HISS is a double range-separated hybrid. Each site is an O that was chosen at random, apart from its cell's others. \"HSE06, relaxed\" is no single point, but has each structure converged again in HSE06. At each charge DFT relaxed starting structures about the site. Where a first round of those gave a form of the wanted sort, with an even number of electrons, a learned potential proposed more. The lowest form of that sort was taken, which needn't be the lowest in the cell. Where hops were searched, it then settled, step by step, into any lower minimum that it reaches with its charge kept, either over less than 0.2 eV or, if that minimum is no hop away, by a way no higher than its lowest hop. The film wasn't annealed about it. Only the ion Cl⁻ was searched, between the film's atoms or in the place of an O that it pushes out. The first starts lay within about 3.5 Å of the chosen O, and were followed wherever they relaxed to. A hop moves the defect by over 1.5 Å, or changes which anions are bonded to each other. It keeps its charge all the way, and in r²SCAN has a barrier back of at least 0.15 eV. Ways on which the charge leaves for a band weren't aimed at, and don't count. A move of under 2.5 Å counts only if the ion both loses a metal and gains one. Changing places with an O was hardly searched. A hop may only cross the void that it's in, and leaving that can take several times as much, so the lowest doesn't show how mobile it is. A hop's barrier is r²SCAN's highest saddle over the start, with no zero-point energy or correction for images. Where it has several, those within 0.1 eV of that one were tested too, and some lower ones, as where its prefactor is large. Its rate adds the waiting time over any of them that lengthens the wait by a quarter or more in some method. An untested one may still be the slowest. A rate is along that one way, and counts no time in any minimum but the start. A hop's end may fall further. A single hop may be undone, so these aren't the activation energies of diffusion. A hop is a site's lowest of its sort in r²SCAN, even where the defect would sooner ionise. A site has no value where none of that sort was converged, and may have none where its search suggests a lower one, so those that have one needn't be typical. Nor has it one in a method in which the hop is shallow, with a filled level at its start or a counted saddle over the conduction edge or within 0.3 eV of it. Of a site's hops that end with the same sort of bonds among anions, only the lowest counts, and none does where a lower way was left unjoined. At 14 sites of seven such defects in two compositions, r²SCAN's search was repeated with about twice the starts and paths. Two, of F and Cl in an O's place, found lower starts and hadn't ended. Of the others' 14 lowest barriers, eight stayed within 0.05 eV, and six fell, by 3 to 23%, so a lower hop is often missed. Converged again in cells four times as large, in r²SCAN at the lower cutoff, 13 barriers moved by 0.06 eV (root mean square; 4% of their mean), and one of them by about 20%. Another, which moves 26 atoms, didn't converge there. At the same structures, 94 r²SCAN barriers, none of them O₂'s, differed in VASP by 0.05 eV (root mean square; 4% of their mean), and the oxide ion's by 9%. Against the RPA at the same structures, 131 barriers of F, Cl, N₂ and the oxide ion differed by 8% in r²SCAN, 4% in HSE06, 5% in DD-PBE0 and 14% in HISS (root mean squares, over their mean of 1.3 eV). These defects' prefactors weren't tested, and nor was the harmonic approximation. We know of no measured barrier or rate that is surely this defect's, so these values are unchecked."], "members": [{"member": "cell 1, site 137", "note": "Its own metals are In2Zn2. It starts from a lower form than the first search's, into which it settled.", "r²SCAN": 1.88, "HSE06": 1.79, "DD-PBE0": 1.79, "HISS": 1.69, "HSE06, relaxed": 1.79}, {"member": "cell 2, site 145", "note": "Its own metals are InGaZn2.", "r²SCAN": 1.81, "HSE06": 1.79, "DD-PBE0": 1.78, "HISS": 1.79, "HSE06, relaxed": 1.79}, {"member": "cell 4, site 151", "note": "Its own metals are In2GaZn2.", "r²SCAN": 0.76, "HSE06": 0.91, "DD-PBE0": 0.91, "HISS": 1.03, "HSE06, relaxed": 0.91}, {"member": "cell 5, site 76", "note": "Its own metals are InZn3.", "r²SCAN": 0.9, "HSE06": 0.93, "DD-PBE0": 0.93, "HISS": 0.89, "HSE06, relaxed": 0.93}, {"member": "cell 6, site 130", "note": "Its own metals are Zn3.", "r²SCAN": 2.05, "HSE06": 2.11, "DD-PBE0": 2.12, "HISS": 2.25, "HSE06, relaxed": 2.09}, {"member": "cell 7, site 121", "note": "Its own metals are InZn2.", "r²SCAN": 1.9, "HSE06": 1.92, "DD-PBE0": 1.92, "HISS": 1.89, "HSE06, relaxed": 1.9}], "agreement": {"margin": 0.05, "all methods": {"on_each_member's_sign": {"agree": 6, "disagree": 0}, "on_each_pair's_order": {"agree": 12, "disagree": 2, "too_close_to_tell": 1}}, "HSE06 against r²SCAN": {"on_each_member's_sign": {"agree": 6, "disagree": 0}, "on_each_pair's_order": {"agree": 12, "disagree": 0, "too_close_to_tell": 3}, "mean_difference": 0.025, "mean_absolute_difference_as_percent_of_the_mean_size": 4.0, "mean_absolute_difference_in_changes_between_members_as_percent_of_their_mean_size": 15.2}, "DD-PBE0 against r²SCAN": {"on_each_member's_sign": {"agree": 6, "disagree": 0}, "on_each_pair's_order": {"agree": 12, "disagree": 0, "too_close_to_tell": 3}, "mean_difference": 0.025, "mean_absolute_difference_as_percent_of_the_mean_size": 4.2, "mean_absolute_difference_in_changes_between_members_as_percent_of_their_mean_size": 15.9}, "HISS against r²SCAN": {"on_each_member's_sign": {"agree": 6, "disagree": 0}, "on_each_pair's_order": {"agree": 12, "disagree": 2, "too_close_to_tell": 1}, "mean_difference": 0.04, "mean_absolute_difference_as_percent_of_the_mean_size": 7.5, "mean_absolute_difference_in_changes_between_members_as_percent_of_their_mean_size": 31.1}, "HSE06, relaxed against r²SCAN": {"on_each_member's_sign": {"agree": 6, "disagree": 0}, "on_each_pair's_order": {"agree": 12, "disagree": 0, "too_close_to_tell": 3}, "mean_difference": 0.0183, "mean_absolute_difference_as_percent_of_the_mean_size": 3.5, "mean_absolute_difference_in_changes_between_members_as_percent_of_their_mean_size": 14.8}}}]}